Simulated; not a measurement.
{"property": "XPS core-level shifts at a defect", "host": "monoclinic HfO₂", "formula": "HfO2", "space_group": "P2_1/c", "defect": "Sn on a site of Hf next to an interstitial Li", "symbol": "Sn_Hf–Li_i(+1)", "charge": 1, "series": ["Core-level shifts of Li in monoclinic HfO₂", "Core-level shifts of Sn in monoclinic HfO₂", "Core-level shifts of the host's atoms around a guest on a site of Hf next to an interstitial Li in monoclinic HfO₂"], "method": "Every value is calculated by DFT, and not measured, in the plane-wave PAW program VASP 6.6.1. The cell has 144 sites, on a lattice from r²SCAN in our DFT code, with one mean-value k-point, a cutoff of 410 eV and the PAW files Hf_sv_GW, Li_GW, O and Sn_d. The start is the lowest state of this charge in an earlier search of many sites, shapes and spins, in r²SCAN and HSE06. Its relaxation is in the meta-GGA r²SCAN, as a closed shell. That state's bonds, charges and core levels are used to choose at most three atoms, within 5.5 Å of the defect. On that structure, r²SCAN, the screened hybrid HSE06 and the GGA PBEsol give each one's binding energy as the difference of two total energies (ΔSCF), without and with a whole core hole. Its electron leaves the cell, the valence electrons relax, and the atoms and the other core electrons are held. The hole has no spin, and there is no spin–orbit coupling. Such an energy holds a constant of the PAW file, so only its shift is given, from a reference in the same supercell. Our own code aligns each cell with the perfect one by its far atoms' core levels, and takes out the potential of a charged defect's images, as Kumagai and Oba's point charges (Phys. Rev. B 89, 195205) in the crystal's calculated static permittivity. Bader charges are from critic2, with the smooth valence density summed in the whole density's basins, so they can differ from all-electron ones. The warm-ups start from neutral atoms' density, which in a charged cell draws a harmless warning from VASP's mixer (BRMIX).", "definitions": "A positive shift is to a higher binding energy. It's that between two peaks of one sample, with one Fermi level, in the limit of few defects. A defect that moves the Fermi level also moves all the peaks together, which isn't counted. A charged defect's own potential is counted, with no screening by free carriers or by a nearby defect of the other sign. The initial-state part is from the Kohn–Sham core level in the ground state, and the screening part is the rest, which is negative where the electrons screen the hole better than at the reference. The final state is the one that an SCF with a closed shell reached, and there are no satellites, widths or intensities. Few atoms lie beside a dilute defect, so a shift doesn't show that its peak could be seen. A small v is a vacancy.", "lab_check": "This method missed its lab check, whose mark was a mean miss of 25%. On 36 shifts of a host's atom with one or two known bonds changed, r²SCAN's mean miss was 0.63 eV, or 56% of the measured shifts' mean size (59% in HSE06 and 52% in PBEsol). Of the 34 that were measured at 0.3 eV or more, it gave 33 the right sign and 1 almost no shift, but it gave the smaller shift of Si–H in silicon the wrong sign. All are lines of O, C, Si, Ge or As, so no metal's line was checked, and none was measured at a lone defect in a bulk crystal. They are of the same bond at a surface, at an interface or in a film, where its strain, screening and charge differ. Our shift was too large in 13 of the 14 where our defect was charged (mostly O–H), and too small in 15 of the 22 where it was neutral. On 6 shifts between two forms of a guest, mostly in heavily doped or implanted samples, r²SCAN's mean miss was 2.55 eV (89%), with every sign right. Most of that miss is from two shifts in SiO₂ between forms of opposite charge, which it made about 2.5 times too large.", "known_error": "In our tests in r²SCAN, a cell about twice as large moved 35 shifts at 16 charged defects by a mean 0.02 eV (1.5% of their mean size) and at most 0.08, and 12 shifts at 6 neutral ones by a mean 0.04 eV (6%) and at most 0.15, at a deep defect in silicon. A cutoff of 600 eV with harder PAW files for the light elements moved 20 shifts by a mean 0.01 eV (0.7%). Like atoms' core levels in the perfect cells differ by up to 0.04 eV, and mostly by under 0.01, so a shift of under 0.1 eV means little. Searching 61 defects again, with three times the random moves, found a lower state at 7 of their 183 stable charges (4%).", "lines": [{"line": "Li 1s", "atom": "Li1", "which": "the defect's own Li", "neighbours_in_r²SCAN": "5 O at 1.83 to 2.22 Å, 1 Sn at 2.41 Å and 1 Hf at 2.62 Å", "Bader_charge_in_r²SCAN_e": 0.83, "against": "the line of Li_Hf(-3) in the same crystal", "shift_eV": {"r²SCAN": 1.2, "HSE06": 1.16, "PBEsol": 1.04}, "agreement_between_methods": "The three methods agree on the sign. They span 0.16 eV, or 14% of their mean size.", "parts_in_r²SCAN_eV": {"initial_state": 1.86, "screening": -0.66}, "alignment_and_images_included_in_r²SCAN_eV": 0.93, "reference_sites_in_r²SCAN": [{"neighbours": "6 O at 1.94 to 2.52 Å", "Bader_charge_e": 0.89}]}, {"line": "Sn 3d", "atom": "Sn2", "which": "the defect's own Sn", "neighbours_in_r²SCAN": "7 O at 2.05 to 2.53 Å and 1 Li at 2.41 Å", "Bader_charge_in_r²SCAN_e": 2.52, "against": "the line of Sn_Hf(0) in the same crystal", "shift_eV": {"r²SCAN": 0.24, "HSE06": 0.25, "PBEsol": 0.24}, "agreement_between_methods": "The three methods agree on the sign. They span 0.01 eV, or 4% of their mean size.", "parts_in_r²SCAN_eV": {"initial_state": 0.25, "screening": -0.01}, "alignment_and_images_included_in_r²SCAN_eV": 0.2, "reference_sites_in_r²SCAN": [{"neighbours": "7 O at 2.04 to 2.39 Å", "Bader_charge_e": 2.56}]}, {"line": "O 1s", "atom": "O5", "which": "the O whose bonds the defect changes most, or one of several such, which is on or near a site of its own, 2.0 Å from the nearest part of the defect", "neighbours_in_r²SCAN": "1 Li at 2.02 Å, 1 Sn at 2.15 Å and 3 Hf at 2.25 to 2.37 Å", "Bader_charge_in_r²SCAN_e": -1.37, "against": "the line of O on the same kind of site in the perfect crystal", "shift_eV": {"r²SCAN": 0.39, "HSE06": 0.39, "PBEsol": 0.36}, "shift_from_the_mean_line_of_all_its_sites_eV": {"r²SCAN": 0.64, "HSE06": 0.65, "PBEsol": 0.6}, "agreement_between_methods": "The three methods agree on the sign. They span 0.03 eV, or 8% of their mean size.", "parts_in_r²SCAN_eV": {"initial_state": 0.55, "screening": -0.16}, "alignment_and_images_included_in_r²SCAN_eV": 0.21, "reference_sites_in_r²SCAN": [{"is_this_atom's": true, "share": 0.5, "neighbours": "4 Hf at 2.14 to 2.25 Å", "Bader_charge_e": -1.35, "shift_from_the_mean_eV": 0.24}, {"share": 0.5, "neighbours": "3 Hf at 2.04 to 2.14 Å", "Bader_charge_e": -1.29, "shift_from_the_mean_eV": -0.24}]}], "structure_in_r²SCAN": {"shape": "One Li lies between the sites, with 5 O at 1.83 to 2.22 Å, 1 Sn at 2.41 Å and 1 Hf at 2.62 Å. One Sn lies on a 7-fold site of Hf, with 7 O at 2.05 to 2.53 Å and 1 Li at 2.41 Å. Those two atoms are 2.41 Å apart.", "largest_force_eV_per_Å": 0.03, "triplet_above_the_closed_shell_at_this_structure_and_k_point_eV": 4.52, "nearest_and_most_shifted_atoms": {"columns": "atom, x, y and z (Å from the defect's middle), Bader charge (e), and initial-state shift (eV; Hf 4f, Li 1s, O 1s and Sn 3d) from its own site in the perfect crystal, or for one of the defect's own atoms from its reference", "rows": ["Li1 0.617 0.212 -1.013 +0.83 +1.86", "Sn2 -0.617 -0.212 1.013 +2.52 +0.25", "O3 1.588 1.670 -1.552 -1.34 +0.37", "O4 1.039 -0.832 -2.506 -1.34 +0.28", "O5 -1.146 1.114 -0.592 -1.37 +0.55", "O6 0.199 -0.902 2.766 -1.30 +0.38", "O7 -2.153 -1.353 1.781 -1.34 +0.45", "O8 1.165 0.843 1.047 -1.32 +0.39", "O9 0.568 -1.611 0.026 -1.33 +0.46", "O10 -1.653 1.316 2.019 -1.34 +0.50", "O11 -1.784 -1.359 -0.921 -1.34 -0.15", "Hf12 2.879 0.207 -2.330 +2.63 +0.26", "O13 -0.778 1.327 -3.208 -1.36 +0.18", "Hf14 -0.128 2.841 -1.849 +2.63 +0.23", "Hf15 -0.183 -2.409 -1.846 +2.65 +0.16", "Hf16 2.351 2.377 0.345 +2.65 +0.25", "Hf17 2.295 -2.787 0.347 +2.66 +0.32"]}, "references": {"Li_Hf(-3)": "One Li lies on a 7-fold site of Hf, with 6 O at 1.94 to 2.52 Å.", "Sn_Hf(0)": "One Sn lies on a 7-fold site of Hf, with 7 O at 2.04 to 2.39 Å."}, "primitive_cell_Å": ["5.1136 0.0000 -0.0068", "0.0000 5.1816 0.0000", "-0.8647 0.0000 5.2237"], "supercell_matrix": [[-1, 2, -1], [1, 2, 1], [2, -1, -1]], "nearest_image_Å": 12.4}, "run_times": ["r²SCAN relaxation in VASP, with core levels and a triplet's single point, 3 runs (144 to 145 atoms): 683 to 1,583 s each on 16 vCPUs (AMD EPYC).", "r²SCAN relaxation of the perfect cell in VASP, with core levels and Bader charges (144 atoms): 341 s on 16 vCPUs (AMD EPYC).", "r²SCAN single point in VASP, and its Bader charges in critic2, 4 runs (144 to 145 atoms): 232 to 431 s each on 16 vCPUs (AMD EPYC, Intel Xeon).", "r²SCAN single points without a core hole and with each, in VASP, from a semilocal warm-up, 4 runs (144 to 145 atoms): 508 to 967 s each on 16 vCPUs (AMD EPYC).", "HSE06 single point without a core hole, in VASP, from a semilocal warm-up, 4 runs (144 to 145 atoms): 1,096 to 1,899 s each on 16 vCPUs (AMD EPYC, Intel Xeon).", "HSE06 single point with a core hole, in VASP, from a semilocal warm-up, 7 runs (144 to 145 atoms): 1,099 to 3,055 s each on 16 vCPUs (AMD EPYC, Intel Xeon).", "PBEsol single points without a core hole and with each, in VASP, from a semilocal warm-up, 4 runs (144 to 145 atoms): 199 to 549 s each on 16 vCPUs (AMD EPYC).", "PBEsol single point without a core hole, in VASP, from a semilocal warm-up (144 atoms): 222 s on 16 vCPUs (AMD EPYC)."]}